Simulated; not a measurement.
{"formula": "MgFe6Ge6", "space_group": "P6/mmm", "property": "phonon-limited electrical resistivity", "method": {"name": "An attempt at harmonic phonons and their coupling to each spin's electrons by linear response in PBEsol, without spin–orbit coupling, and then at the Boltzmann equation with the spins held as they came out, whose result our own script scales to the converged plasma energies", "program": "dft"}, "notes": ["Magnons and disorder of the spins are left out. They add to the resistivity and mix the two spins' currents, the more so the nearer the ordering temperature is, which isn't calculated here.", "These numbers are for spins that are held in order, which can itself make directions differ. If the real crystal orders only below 300 K, or not at all, then at 300 K its current isn't polarised, and any disordered moments may scatter more than the phonons do.", "It's in PBEsol since we don't run r²SCAN's linear response on magnets.", "The remaining notes are on the crystal's structure and ground state.", "r²SCAN puts the magnetic metals Cr, Fe and Co too low in energy beside many of their compounds, so one that has been made can seem unstable, most of all where that element is among its competing phases.", "r²SCAN can give a metal moments that are too large, or that the real one lacks, and can choose the wrong order."], "caution": "Some of these results are doubtful; see the notes after them.", "structure": {"cell": {"a": 5.065, "c": 8.099}, "sites": [["Mg", "1a", 0, 0, 0], ["Fe", "6i", 0.5, 0, 0.2489], ["Ge", "2c", "1/3", "2/3", 0], ["Ge", "2d", "1/3", "2/3", 0.5], ["Ge", "2e", 0, 0, 0.3407]], "relaxed_in": "r²SCAN", "starting_structure": "a measured one from the Crystallography Open Database"}, "values": {"resistivity_300K_microohm_cm": null}, "ground_state": {"method": "r²SCAN", "program": "dft", "energy_above_hull_meV_per_atom": 25, "magnetic_order": "antiferromagnetic"}, "notes_on_the_results": {"notes": ["No value is given. PBEsol loses or turns 41% of its moments, so the response would be of another state than the ground state's. Either state may be the real one.", "The run's numbers follow all the same. They may be far off.", "The DFT code relaxed the crystal again in PBEsol, starting from the ground state's magnetic order, where its volume is 6.1% smaller. The moments within its atoms' spheres are 40% below the ground state's. Linear response gave its harmonic phonons and their coupling to each spin's electrons, on a mesh that stands for a supercell 15 Å wide.", "With the spins held as they came out, the Boltzmann equation gives a perfect crystal 83.2 μΩ cm from phonons at 300 K, as the inverse of its mean conductivity. It is 113 in the plane of a and b, and 54.6 along c. The mean free path, weighted by the current, is 2.21 nm. That is so short that a real crystal's resistivity would begin to saturate.", "Carriers, in PBEsol: those of each spin have a plasma energy of 2.04 eV and 0.32 states per eV per atom, with λ = 0.61 and λ_tr = 0.61. λ_tr counts each collision by how much it turns the current.", "The two spins conduct alike along every direction, so the current isn't polarised.", "By Drude's formula, the resistivity is scaled from the plasma energies on the Fermi surface's mesh to the converged ones. On half as many points along each axis of that mesh, it differs by up to 14%. For any spin that carries much of the current, the full mesh's density of states is within 3% of the converged one. The phonons' own mesh wasn't refined. At q = (0.5, 0, 0) and q = (0.5, 0, 0.5) in the reciprocal axes of the cell that is given, where a distortion would double the primitive cell, the phonons are merely interpolated, so an instability there could be missed."], "on_the_method": {"known_error": "It leaves out magnons and disorder of the spins, and in our tests it gave 0.24 to 0.79 times the measured resistivities of seven magnets that are ordered at 300 K, and Fe's current a polarisation of 21%, against 77% measured in a film (arXiv:2412.20531). Those runs had passed the checks that this one failed."}}, "run_times": {"this_property": ["PBEsol single point, 2 runs (13 atoms, spin-polarised): 11 s (75 k-points) and 38 s (700 k-points) on 4 vCPUs (AMD EPYC).", "PBEsol relaxation (13 atoms, 320 k-points, spin-polarised, 6 steps): 19 s on 16 vCPUs (AMD EPYC).", "PBEsol DFPT electron–phonon coupling with its ground state and Boltzmann resistivity (13 atoms, 144 k-points, 18-point q-mesh, 3,888-point fine k- and q-mesh, spin-polarised): 1.7 h on 60 vCPUs (Intel Xeon).", "Together these used 104 vCPU-hours."]}}